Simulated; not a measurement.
{"formula": "Sc6CrSb2", "space_group": "P-62m", "property": "magnetic ordering temperature, exchange couplings and magnons", "method": {"name": "r²SCAN linear response, with a classical Monte Carlo", "program": "The DFT code and UppASD 6.0.2"}, "notes": ["The spins are turned slightly, with all the electrons free to relax, and the energy is mapped on E = −Σ J e·e over pairs of unit vectors, so a positive J favours parallel spins.", "The Curie–Weiss temperature is much rougher than an ordering temperature, and can have the wrong sign where couplings compete.", "A coupling's neighbours are the number of such pairs that an atom of its first site has, on average.", "An element's sites are numbered as they come in the structure.", "The values leave out spin–orbit coupling.", "The remaining notes are on the crystal's structure and ground state.", "r²SCAN puts the magnetic metals Cr, Fe and Co too low in energy beside many of their compounds, so one that has been made can seem unstable, most of all where that element is among its competing phases.", "r²SCAN can give a metal moments that are too large, or that the real one lacks, and can choose the wrong order."], "caution": "Some of these results are doubtful; see the notes after them.", "structure": {"cell": {"a": 7.618, "c": 4.114}, "sites": [["Sc", "3f", 0.402, 0, 0], ["Sc", "3g", 0.762, 0, 0.5], ["Cr", "1a", 0, 0, 0], ["Sb", "2d", "1/3", "2/3", 0.5]], "relaxed_in": "r²SCAN", "starting_structure": "a calculated one from the Alexandria database"}, "values": {"curie_temperature_K": 611, "mean_field_temperature_K": 748, "curie_weiss_temperature_K": 748, "model_keeps_the_order": true, "magnon_bandwidth_meV": 180, "mean_spins_by_hirshfeld_partitioning_μB": {"Cr": 3.04}, "chief_couplings": [{"pair": "Cr–Cr", "distance_Å": 4.11, "neighbours": 2, "J_meV": 28.5}, {"pair": "Cr–Cr", "distance_Å": 7.62, "neighbours": 6, "J_meV": 15.3}, {"pair": "Cr–Cr", "distance_Å": 8.23, "neighbours": 2, "J_meV": 8.1}, {"pair": "Cr–Cr", "distance_Å": 8.66, "neighbours": 12, "J_meV": 1.5}, {"pair": "Cr–Cr", "distance_Å": 11.21, "neighbours": 12, "J_meV": 0.6}]}, "ground_state": {"method": "r²SCAN", "program": "dft", "energy_above_hull_meV_per_atom": 7, "magnetic_order": "ferrimagnetic"}, "notes_on_the_results": {"notes": ["In this calculation it is a metal. The moments on Sc1 (0.64 μB), Sc2 (0.58 μB) and Sb (0.16 μB) count as induced, and not as spins. Induced moments are by Hirshfeld's partitioning. The spins of Cr are given the atoms' own moments, by Hirshfeld's partitioning, since the DFT code's figure for the moment that turns with each is much smaller, or of the other sign. The magnons depend on that choice, and are rough.", "All of one atom's couplings add up to: Cr +193 meV. The model fades them out between 12 and 24 Å, and each sum is of the faded ones, though the chief couplings are given whole.", "In the model this order is stable against every small turn, so no spiral, canting or other order lies lower.", "The magnons are from linear spin-wave theory without anisotropy, and the stiffness D of ħω = Dq² is 3560 meV Å², the geometric mean of three principal values that run from 2900 to 3900. That is an exchange stiffness A of 6.6 pJ/m. The stiffness is for the crystal's own net moment, which is 0.32 times the sum of the model's spins. With the two so far apart, neither stiffness is given as a value. The higher magnons would be broadened by the electrons' spin flips.", "The response is on a k-mesh of 588 points, with a smearing of 0.1 eV.", "A metal's distant couplings converge slowly. In our test on 142 metals of up to 16 atoms, by the force theorem, a k-mesh 1.5 times as fine, with the couplings faded out by 36 Å, changed the mean-field temperature by a median 1%. It changed those stiffnesses and magnon speeds that we would give as values by a median 3%, and one in ten by over 14%, and it reversed the order's stability against small turns in 9 of the metals."]}, "run_times": {"this_property": ["r²SCAN single point (9 atoms, 112 k-points, spin-polarised, light settings): 18 s on 4 vCPUs (AMD EPYC).", "r²SCAN single point with exchange couplings (9 atoms, 588 k-points, spin-polarised): 9.9 min on 16 vCPUs (Intel Xeon).", "UppASD, classical Heisenberg Monte Carlo temperature scan with the model's ground state and spin waves (1 spin and 143 couplings per cell, supercells of some thousands of spins): 2.9 min on 2 vCPUs (AMD EPYC).", "Together these used 2.7 vCPU-hours."]}}